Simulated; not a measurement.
{"formula": "Ni14CuSi", "space_group": "Amm2", "property": "relaxed structure and formation energy", "method": {"name": "r²SCAN", "program": "dft", "known_error": "On magnetic metals in our tests, it missed measured formation enthalpies by 0.08 eV per atom and volumes by 2% on average. Its competing phases and elements may have used any of our builds. Put on one zero, their energies agreed within 0.13 meV per atom in nine of ten, but about one magnetic run in fifty ended in another state."}, "notes": ["A learned potential took the relaxation's first steps, and DFT finished it. No distortion of lower symmetry was looked for, except any that an order of spins or orbitals brings, so the crystal may be unstable against one.", "The hull is built from a list of measured and predicted phases of these elements, in the same method. Most of those were relaxed by a learned potential and then loosely by DFT, which in a few left the potential's cell as it was.", "In our tests the cohesive energies of 22 transition metals missed by 0.4 eV per atom on average, and a compound carries its elements' errors in proportion.", "The states at the Fermi level are averaged over about 0.1 eV.", "A label such as Ni1 counts that element's sites, in the structure's order.", "The formation energy is relative to ferromagnetic fcc Ni, fcc Cu and diamond Si.", "Our list of phases has no other structure of this formula, so none was compared.", "r²SCAN can give a metal moments that are too large, or that the real one lacks, and can choose the wrong order."], "values": {"formation_energy_eV_per_atom": -0.062, "energy_above_hull_meV_per_atom": 48, "cohesive_energy_eV_per_atom": 4.67, "band_gap_eV": 0.0, "states_at_fermi_level_per_eV_per_atom": 1.02, "unenhanced_sommerfeld_coefficient_mJ_per_K2_per_mol_of_atoms": 2.42, "density_g_per_cm3": 8.97, "volume_Å3_per_atom": 10.57, "magnetic_order": "ferromagnetic", "kind_of_order_is_decided_in_this_method": true, "net_moment_μB_per_formula_unit": 8.55, "dimensions_of_bonding": 3, "is_polar": true, "nearest_neighbours_Å": {"Ni–Ni": 2.44, "Ni–Si": 2.44, "Ni–Cu": 2.45}, "neighbours": {"Ni1, Ni2 and Ni5": "12 Ni at 2.44 to 2.49 Å [anticuboctahedron]", "Ni3": "11 Ni at 2.44 to 2.49 Å and 1 Cu at 2.49 Å [cuboctahedron]", "Ni4": "11 Ni at 2.44 to 2.49 Å and 1 Si at 2.45 Å [cuboctahedron]", "Ni6": "2 Si at 2.44 and 2.47 Å, 2 Cu at 2.45 and 2.46 Å and 8 Ni (5 at 2.46, 1 at 2.48 and 2 at 2.49 Å) [anticuboctahedron]", "Ni7": "10 Ni at 2.44 to 2.49 Å, 1 Si at 2.45 Å and 1 Cu at 2.46 Å [cuboctahedron]", "Cu": "10 Ni (2 at 2.45, 6 at 2.46 and 2 at 2.49 Å) and 2 Si at 2.47 Å [anticuboctahedron]", "Si": "10 Ni (2 at 2.44, 6 at 2.45 and 2 at 2.47 Å) and 2 Cu at 2.47 Å [anticuboctahedron]"}, "lowest_mixture_of_other_formulas": [{"formula": "Ni", "share_of_atoms": 0.688}, {"formula": "Ni3Si", "space_group": "Pm-3m", "share_of_atoms": 0.25, "formation_energy_eV_per_atom": -0.437, "structure_is_from": "the Materials Project"}, {"formula": "Cu", "share_of_atoms": 0.062}], "energy_above_that_mixture_meV_per_atom": 48}, "structure": {"cell": {"a": 8.059, "b": 4.938, "c": 8.501}, "sites": [["Ni", "2a", 0, 0, 0], ["Ni", "2a", 0, 0, 0.5005], ["Ni", "4c", 0.2463, 0, 0.1674], ["Ni", "4c", 0.2523, 0, 0.6687], ["Ni", "4d", 0, 0.249, 0.7504], ["Ni", "4e", 0.5, 0.2487, 0.0843], ["Ni", "8f", 0.2512, 0.2479, 0.9174], ["Cu", "2b", 0.5, 0, 0.334], ["Si", "2b", 0.5, 0, 0.8358]], "relaxed_in": "r²SCAN", "before_relaxation": {"source": "a calculated one from the Alexandria database", "space_group": "Amm2", "cell": {"a": 8.131, "b": 5.005, "c": 8.586}, "sites": [["Ni", "2a", 0, 0, 0], ["Ni", "2a", 0, 0, 0.5004], ["Ni", "4c", 0.2459, 0, 0.1678], ["Ni", "4c", 0.2525, 0, 0.6688], ["Ni", "4d", 0, 0.2485, 0.751], ["Ni", "4e", 0.5, 0.2486, 0.0867], ["Ni", "8f", 0.2519, 0.2474, 0.9179], ["Cu", "2b", 0.5, 0, 0.3358], ["Si", "2b", 0.5, 0, 0.8369]]}}, "notes_on_the_results": {"notes": ["The relaxed crystal is itself among the listed phases, one from Alexandria."]}, "run_times": {"relaxation_and_ground_state": ["The learned potential PET-OMat, first guess at the structure, which DFT may not use (16 atoms): 10 s on 4 vCPUs (AMD EPYC).", "r²SCAN single point, 14 runs (16 atoms): from 46 s (180 k-points, light settings) to 3.8 min (180 k-points, spin-polarised, light settings) on 4 vCPUs (Intel Xeon), summing to 25 min.", "r²SCAN single point, 6 runs: from 47 s (16 atoms, 192 k-points, spin-polarised, light settings) to 8.6 min (32 atoms, 648 k-points, spin-polarised) on 16 vCPUs (Intel Xeon), summing to 18 min.", "r²SCAN relaxation, 4 runs: from 40 s (16 atoms, 256 k-points, spin-polarised, 5 steps) to 17 min (32 atoms, 648 k-points, spin-polarised, 5 steps) on 16 vCPUs, summing to 24 min.", "r²SCAN single point with band energies (16 atoms, 1,296 k-points, bands at 219 k-points, spin-polarised): 2.0 min on 16 vCPUs (AMD EPYC).", "Together these used 13 vCPU-hours."]}}